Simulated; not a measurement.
{"formula": "BaMo2O2(P2O7)2", "space_group": "P2_1/c", "property": "band gap and magnetic moments under pressure", "method": {"name": "r²SCAN+U (U = 2.7 eV on Mo), from cells of slightly less and more volume with the shape and atoms relaxed, at 0 K", "program": "dft", "known_error": "In our tests of r²SCAN on nine mostly stiff crystals without moments, the gap's dE/d ln V was on average 1.0 eV from the measured one and its dE/dP 7 meV per GPa, though a soft crystal's error per GPa can be many times that, and those tests say nothing of a magnet's slopes."}, "notes": ["The remaining notes are on the crystal's structure and ground state.", "A real form can lie above another if it is made at high pressure or temperature. DFT can also misrank two forms, as r²SCAN puts rutile above anatase, and hcp Co above bcc.", "The gap in r²SCAN+U may be too narrow, but a U on Mo or W can also open a gap in a crystal that is really a metal.", "r²SCAN+U can choose the wrong magnetic order, or give one to a crystal that really has none.", "A U can give moments to a compound with one d electron that really has none, as it does the metal SrVO₃, and VO₂, whose ions really pair."], "caution": "Some of these results are doubtful; see the notes after them.", "values": {"gap_slope_with_pressure_meV_per_GPa": 16.2, "gap_slope_with_log_volume_eV": -1.0, "least_direct_gap_slope_with_log_volume_eV": -0.95, "log_moment_slope_with_log_volume": 0.1, "hydrostatic_bulk_modulus_GPa": 61.5}, "structure": {"cell": {"a": 6.482, "b": 12.419, "c": 9.184, "beta": 123.85}, "sites": [["Ba", "2a", 0, 0, 0], ["Mo", "4e", 0.4601, 0.1895, 0.6601], ["P", "4e", 0.1238, 0.6931, 0.9338], ["P", "4e", 0.3447, 0.5556, 0.2499], ["O", "4e", 0.1547, 0.211, 0.6627], ["O", "4e", 0.1802, 0.5297, 0.3086], ["O", "4e", 0.1824, 0.5863, 0.0459], ["O", "4e", 0.1884, 0.6719, 0.8001], ["O", "4e", 0.2753, 0.7165, 0.5594], ["O", "4e", 0.326, 0.1542, 0.4516], ["O", "4e", 0.4664, 0.1474, 0.1517], ["O", "4e", 0.4938, 0.5387, 0.7419]], "relaxed_in": "r²SCAN+U (U = 2.7 eV on Mo)", "starting_structure": "a measured one from the Crystallography Open Database"}, "ground_state": {"method": "r²SCAN+U", "program": "dft", "energy_above_hull_meV_per_atom": 6, "band_gap_eV": 2.81, "magnetic_order": "antiferromagnetic", "kind_of_order_is_decided_in_this_method": false}, "notes_on_the_results": {"notes": ["With 2% less and more volume (steps of 0.02 in ln V), and the shape and atoms relaxed, in the same magnetic order, the pressure changes by +1.28 and −1.18 GPa, which is a bulk modulus of 61.5 GPa. Each 1% of volume changes a by 0.10%, b by 0.19% and c by 0.49%, and the angles too.", "The r²SCAN+U gap changes by +19 meV when squeezed and by −21 meV when stretched, so dE/d ln V is −1.00 eV and dE/dP is 16.2 meV per GPa.", "The least direct gap changes by +18 meV when squeezed and by −20 meV when stretched, so its dE/d ln V is −0.95 eV and its dE/dP is 15.4 meV per GPa.", "The integral of the spin density's size, which is 0.11 μB per atom, changes by −0.20% when squeezed and by +0.19% when stretched, so d ln m/d ln V is 0.10.", "A slope of under 1 eV in the volume is within the method's error, so even its sign is unsure.", "The remaining notes are on the crystal's structure and ground state.", "The crystal lies 6 meV per atom above another structure of this formula, one from the Materials Project in space group P2_1/c too but with its atoms arranged differently.", "The magnetic order is undecided, since the lowest states are too close to rank with confidence.", "The gap depends on the order: in r²SCAN+U and on the same k-points, another state, with a net moment of 1.0 μB per formula unit, has a gap that is 0.06 eV narrower."]}, "run_times": {"this_property": ["r²SCAN+U relaxation in a fixed cell, 7 runs (46 atoms, 60 k-points, spin-polarised): from 4.2 min (4 steps) to 6.9 min (7 steps) on 16 vCPUs (Intel Xeon), summing to 38 min.", "r²SCAN+U single point with band energies, 3 runs (46 atoms, 60 k-points, bands at 30 k-points, spin-polarised): 1.9 to 4.0 min each on 16 vCPUs (Intel Xeon), summing to 8.8 min.", "Together these used 12 vCPU-hours."]}}